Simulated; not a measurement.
{"series": "Loss of a proton from Mg(II) with 1 × L-tartrate, at a net charge of q", "what_changes": "the net charge q, by protons", "about": "These values are gathered from the members' own records, and the series may have further members that aren't given here. A pair of members is compared in the methods that have both. The methods disagree on it if two put it in opposite orders, each by more than any stated margin, and it's otherwise too close to tell if one is within that margin. Signs are counted likewise. A percentage is null where the mean size is within the margin. Agreement between methods doesn't show that they're right.", "quantities": [{"quantity": "pKa, with 12 outer waters", "methods_and_checks": ["Single points in def2-TZVPD and SMD water, with any CCSD(T) in a local approximation (DLPNO) and near its basis limit, on B3LYP-D4's structures and vibrations of the lowest forms that a learned potential proposed, at 25 °C. Any CCSD(T) has ωB97M-V's outer waters. All methods share their arrangements, which scatter by about 6 kJ/mol a solute, so small differences between members may be chance. Against 183 pKa values of complexes and oxoacids that were measured, or follow from measured constants, ωB97M-V's values with 12 outer waters were 1.6 powers of ten off on average (26% of their mean size), with a mean error of −0.3. The other methods' average misses were: PBE0-D3(BJ) 2.2, r²SCAN-D4 2.6, CCSD(T) 2.1 (on 81). Between like-charged cases that differ only in the ion or the ligand, the 1548 changes were off by 55% of their measured mean size, and 90% of the 1221 of a power of ten or more had the right sign. Within one oxidation state, the 563 changes were off by 80% of their measured mean size, and 85% of the 362 of a power of ten or more had the right sign. The check of ωB97M-V, whose marks were 2 powers of ten, 50% and 85%, was missed. "], "members": [{"member": "q = +1", "note": "[Mg(C₄H₅O₆)(H₂O)₅]⁺ ⇌ [Mg(C₄H₄O₆)(H₂O)₅] + H⁺.", "ωB97M-V": -0.9, "PBE0-D3(BJ)": -1.7, "r²SCAN-D4": -2.4}, {"member": "q = 0", "note": "[Mg(C₄H₄O₆)(H₂O)₅] ⇌ [Mg(C₄H₃O₆)(H₂O)₄]⁻ + H₂O + H⁺.", "ωB97M-V": 10.1, "PBE0-D3(BJ)": 8.2, "r²SCAN-D4": 8.3}], "agreement": {"margin": 0.5, "all methods": {"on_each_member's_sign": {"agree": 2, "disagree": 0}, "on_each_pair's_order": {"agree": 1, "disagree": 0}}, "PBE0-D3(BJ) against ωB97M-V": {"on_each_member's_sign": {"agree": 2, "disagree": 0}, "on_each_pair's_order": {"agree": 1, "disagree": 0}, "mean_difference": -1.35, "mean_absolute_difference_as_percent_of_the_mean_size": 24.5, "mean_absolute_difference_in_changes_between_members_as_percent_of_their_mean_size": 10.0}, "r²SCAN-D4 against ωB97M-V": {"on_each_member's_sign": {"agree": 2, "disagree": 0}, "on_each_pair's_order": {"agree": 1, "disagree": 0}, "mean_difference": -1.65, "mean_absolute_difference_as_percent_of_the_mean_size": 30.0, "mean_absolute_difference_in_changes_between_members_as_percent_of_their_mean_size": 2.7}}}, {"quantity": "pKa, with no outer waters", "methods_and_checks": ["Single points in def2-TZVPD and SMD water, with any CCSD(T) in a local approximation (DLPNO) and near its basis limit, on B3LYP-D4's structures and vibrations of the lowest forms that a learned potential proposed, at 25 °C. Each species' form was chosen by ωB97M-V, allowing for outer waters, and so needn't be its lowest without them, or in another method. Against 184 pKa values of complexes and oxoacids that were measured, or follow from measured constants, ωB97M-V's values with no outer waters were 3.7 powers of ten off on average (61% of their mean size), with a mean error of −1.6. The other methods' average misses were: PBE0-D3(BJ) 3.7, r²SCAN-D4 3.6, LC-ωPBE-D3(BJ) 3.8, CCSD(T) 4.3 (on 98). Between like-charged cases that differ only in the ion or the ligand, the 1583 changes were off by 91% of their measured mean size, and 87% of the 1256 of a power of ten or more had the right sign. Within one oxidation state, the 564 changes were off by 118% of their measured mean size, and 85% of the 363 of a power of ten or more had the right sign. The check of ωB97M-V, whose marks were 2 powers of ten, 50% and 85%, was missed. "], "members": [{"member": "q = +1", "note": "[Mg(C₄H₅O₆)(H₂O)₅]⁺ ⇌ [Mg(C₄H₄O₆)(H₂O)₅] + H⁺.", "ωB97M-V": -0.1, "PBE0-D3(BJ)": 2.2, "r²SCAN-D4": 0.6, "LC-ωPBE-D3(BJ)": 2.7}, {"member": "q = 0", "note": "[Mg(C₄H₄O₆)(H₂O)₅] ⇌ [Mg(C₄H₃O₆)(H₂O)₄]⁻ + H₂O + H⁺.", "ωB97M-V": 14.3, "PBE0-D3(BJ)": 16.6, "r²SCAN-D4": 16.0, "LC-ωPBE-D3(BJ)": 16.0}], "agreement": {"margin": 0.5, "all methods": {"on_each_member's_sign": {"agree": 1, "disagree": 0, "too_close_to_tell": 1}, "on_each_pair's_order": {"agree": 1, "disagree": 0}}, "PBE0-D3(BJ) against ωB97M-V": {"on_each_member's_sign": {"agree": 1, "disagree": 0, "too_close_to_tell": 1}, "on_each_pair's_order": {"agree": 1, "disagree": 0}, "mean_difference": 2.3, "mean_absolute_difference_as_percent_of_the_mean_size": 31.9, "mean_absolute_difference_in_changes_between_members_as_percent_of_their_mean_size": 0.0}, "r²SCAN-D4 against ωB97M-V": {"on_each_member's_sign": {"agree": 1, "disagree": 0, "too_close_to_tell": 1}, "on_each_pair's_order": {"agree": 1, "disagree": 0}, "mean_difference": 1.2, "mean_absolute_difference_as_percent_of_the_mean_size": 16.7, "mean_absolute_difference_in_changes_between_members_as_percent_of_their_mean_size": 6.9}, "LC-ωPBE-D3(BJ) against ωB97M-V": {"on_each_member's_sign": {"agree": 1, "disagree": 0, "too_close_to_tell": 1}, "on_each_pair's_order": {"agree": 1, "disagree": 0}, "mean_difference": 2.25, "mean_absolute_difference_as_percent_of_the_mean_size": 31.2, "mean_absolute_difference_in_changes_between_members_as_percent_of_their_mean_size": 7.6}}}]}